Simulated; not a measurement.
{"material": "Ni₅Al₃", "family": "compounds of solder joints and wire bonds", "design": {"compound": "Ni5Al3", "pad": "Ni", "solder": "Al"}, "formula": "Ni5Al3", "started_from": "a structure of the plain compound from a list of calculated crystals, which a learned potential may have relaxed", "space_group_of_that_start": "Cmmm", "method": "r²SCAN, at 0 K, with the cell and atoms relaxed and without spin–orbit coupling", "check_against_measurements": {"summary": "For plain compounds the change of volume passed its check against diffraction, where differences between two missed by 1.6 percentage points (root mean square, 106 crystals), or 2.1 for those of Fe and Co (19). Differences in the heat missed calorimetry's by 11 kJ for each mole of atoms on 44 crystals, and by 9 on 8 of Fe and Co. Young's modulus was compared with measurements on 15, one of them calculated in another structure, while Fe₃Al, tried later, gave no value. The energy above rivals is unchecked.", "properties": {"change of volume": {"bar": "met", "least_change_taken_as_resolved": "2.2 percentage points"}, "heat of reaction": {"bar": "missed, with an error in a change of 11 kJ for each mole of atoms, against a bar of 8 and 27 for predicting no change", "least_change_taken_as_resolved": "11.1 kJ/mol of atoms"}, "Young's modulus": {"bar": "missed, with an error in a ratio of a factor of 1.33, against a bar of 1.22 and 1.58 for predicting no change", "least_change_taken_as_resolved": "34%"}}}, "warnings": "The compound is in the lowest of the ordered structures that were tried, which isn't always the one that is known, and it may form only when hot or under pressure. Most measured compounds of Cu, Ni, Fe and Co give out more heat than is calculated, so a positive heat needn't mean that one doesn't form. The rivals are the elements and a list of binary compounds, calculated in the same way, with no solid solutions or ternary compounds. Phonons aren't tested.", "volume_change_on_forming_from_the_solid_elements_percent": -9.59, "heat_of_formation_kJ_per_mole_of_atoms": -53.95, "energy_above_its_rivals_kJ_per_mole_of_atoms": -0.85, "rivals_lowest_mixture_by_shares_of_the_atoms": {"Ni3Al": 0.5, "NiAl": 0.5}, "largest_move_of_an_atom_on_relaxing_angstrom": 0.0, "largest_strain_of_the_cells_shape_percent": 0.2, "passes_the_test_of_stability": true, "test_of_stability": "On relaxing, no atom moves by over 0.6 Å and the cell's shape strains by at most 12%. The crystal also lies at most 5 kJ for each mole of atoms above its rivals, or, if the compound without additives already lies above its own rivals, at most 5 kJ more than that.", "volume_cubic_angstrom_per_atom": 11.337, "density_g_per_cm3": 6.855, "structure_before_relaxing": {"cell_angstrom": [[3.3091, -3.7363, 0.0], [3.3091, 3.7363, 0.0], [0.0, 0.0, 3.7583]], "symbols": ["Al", "Al", "Al", "Ni", "Ni", "Ni", "Ni", "Ni"], "fractional_positions": [[0.5, 0.5, 0.0], [0.77914, 0.22086, 0.5], [0.22086, 0.77914, 0.5], [-0.0, 0.0, 0.0], [-0.0, 0.5, 0.0], [0.5, -0.0, 0.0], [0.27633, 0.27633, 0.5], [0.72367, 0.72367, 0.5]]}, "structure_after_relaxing": {"cell_angstrom": [[3.2875, -3.7002, 0.0], [3.2875, 3.7002, 0.0], [0.0, 0.0, 3.728]], "symbols": ["Al", "Al", "Al", "Ni", "Ni", "Ni", "Ni", "Ni"], "fractional_positions": [[0.5, 0.5, 0.0], [0.77909, 0.22091, 0.5], [0.22091, 0.77909, 0.5], [-0.0, 0.0, 0.0], [-0.0, 0.5, 0.0], [0.5, 0.0, 0.0], [0.27635, 0.27635, 0.5], [0.72365, 0.72365, 0.5]]}, "hill_moduli_GPa": {"young": 223.3, "bulk": 187.8, "shear": 85.8}, "elastic_constants_in_the_relaxed_structures_axes_GPa": [[230.5, 169.2, 159.8, 0.0, 0.0, 0.0], [169.2, 276.2, 118.4, 0.0, 0.0, 0.0], [159.8, 118.4, 288.8, 0.0, 0.0, 0.0], [0.0, 0.0, 0.0, 103.2, 0.0, 0.0], [0.0, 0.0, 0.0, 0.0, 119.8, -0.0], [0.0, 0.0, 0.0, 0.0, -0.0, 144.9]], "elasticity": "Voigt order xx, yy, zz, yz, xz, xy, with engineering shears, from stresses under strains of about 1% with the atoms relaxed. The moduli are Hill's means for random grains.", "run_times": ["r²SCAN relaxation of the cell, 2 runs (8 atoms): 25 to 103 s each on 16 vCPUs (AMD EPYC).", "r²SCAN relaxation in a strained cell, 9 runs (8 atoms): 44 to 184 s each on 16 vCPUs (AMD EPYC).", "r²SCAN bands in the DFT code (8 atoms): 37 s on 16 vCPUs (Intel Xeon)."]}